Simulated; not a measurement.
{"property": "adsorption energy", "adsorbate": "RuO4", "adsorbate_name": "ruthenium tetroxide", "adsorbate_formula": "O4Ru", "surface": "bare hexagonal La₂O₃(0001)", "series": ["Adsorption of RuO4 on bare oxides, changing the oxide"], "definition": "The energy of the slab with one adsorbate, less those of the relaxed clean slab and the free adsorbate, so that a negative one means binding. It has no zero-point, thermal or spin–orbit term.", "method": "Plane-wave PAW DFT, with a dipole correction and Gaussian smearing of 0.01 eV, extrapolated to none. r²SCAN+rVV10 relaxed the slabs at a cutoff of 570 eV with the Γ point. rev-vdW-DF2, RPBE-D3, HSE06-D3 and ωB97M-V are self-consistent single points on those structures, at 510 eV (570 for ωB97M-V). D3 is the dftd3 library's, with zero damping for RPBE and Becke–Johnson damping for HSE06. The free adsorbate is in a box, at Γ. The DFT code's cutoffs are the middle of a smooth edge, and its single points have its search for lower electronic states. The slab's runs have no spin, and that with the adsorbate was tested for a magnetic state.", "slab": "The slab was cut from the bulk crystal, with 2 layers of five planes, of which the lowest is held. Its back is bare and relaxed. Its cell has 54 O and 36 La, and one adsorbate on one side, which is 0.83 per nm².", "search": "The learned potential PET-MAD with D3 and another learned potential proposed poses from 208 starts and 48 further moves. DFT took a few steps in 10 trials, and went on to relax 3. The search was for the whole molecule, and didn't look for its reactions, whose products may lie much lower. Starts were put in contact, so a barrier may lie between the gas and a structure here.", "known_errors": "Against 25 measured energies of small molecules on bare MgO, TiO₂ and ZnO, r²SCAN+rVV10 passed our check. It missed them by 0.12 eV on average (20% of their mean), always binding too strongly, and changes between like cases by 0.08 eV (23%). The other methods' errors in the energies were 9% in rev-vdW-DF2, 17% in RPBE-D3, 24% in HSE06-D3 and 19% in ωB97M-V. None of those adsorbates had Ru, so this case counts as unchecked. In 76 adsorptions of molecules on silicon and, less often, its oxide and nitride, mostly weak ones, the mean differences from our values corrected to CCSD(T) were 8% (0.05 eV) for r²SCAN+rVV10, 10% for rev-vdW-DF2, 12% for ωB97M-V, 15% for RPBE-D3 and 17% for HSE06-D3. In 70 random cases, two searches that were at least as thorough as this one differed by over 0.05 eV in five (by up to 1.2 eV, or about 50%), and in a sixth only one of them found a minimum with the molecule whole. So a lower structure is missed in a few per cent or more. In 25 cases, 1.3 to 2 times the area moved the energy by 0.02 eV on average (1%), and 0.19 at most. In 27 cases on nine crystalline faces, a slab half as thick again moved it by 0.01 eV on average (1%) and 0.08 at most, but on rutile TiO₂(110) the thickness moved it by up to 0.3 eV (12%).", "adsorption_energy_eV": {"r²SCAN+rVV10": -1.29, "rev-vdW-DF2": -1.02, "RPBE-D3": -0.69, "HSE06-D3": -1.15, "ωB97M-V": -0.92}, "agreement": "The 5 functionals agree on the sign. They span 0.60 eV, or 47% of r²SCAN+rVV10's value.", "log10_of_the_desorption_rate_per_s": {"about": "Only an estimate, which takes the binding energy for the barrier. Its prefactor of 1e16 per second is assumed, and could be off by two or three powers of ten. Each 0.1 eV of error in the energy is about another, and r²SCAN+rVV10 mostly binds too strongly, so the true rate is probably higher, and may lie outside the range. A reaction may come first.", "150 °C": {"r²SCAN+rVV10": 1, "range_over_the_functionals": [1, 8]}, "300 °C": {"r²SCAN+rVV10": 5, "range_over_the_functionals": [5, 10]}}, "in_r²SCAN+rVV10": {"geometry": {"about": "A bond here is a distance within 0.4 Å of the sum of two covalent radii, or 0.3 Å with H.", "binding": "3 of its O are each bonded to 1 La of the surface; its Ru is bonded to 1 O of the surface.", "bonds_to_the_surface": {"adsorbate O (which had bonds to 1 Ru) to surface La (which had bonds to 6 O)": {"ang": [2.6, 2.6, 2.6], "bond_index_ICOBI": [0.26, 0.26, 0.26]}, "adsorbate Ru (which had bonds to 4 O) to surface O (which had bonds to 3 La)": {"ang": [2.13], "bond_index_ICOBI": [0.35]}}, "height_of_its_lowest_O_over_the_outermost_O_ang": 1.96, "its_most_changed_bonds_free_and_adsorbed_ang": {"Ru–O": [[1.682, 1.727], [1.682, 1.726], [1.682, 1.726], [1.682, 1.698]]}, "largest_move_in_the_slab_but_for_H_ang": {"La": 0.08}, "shortest_distance_to_its_periodic_images_ang": 8.83}, "parts_of_the_energy_eV": {"straining_the_slab": 0.19, "straining_the_adsorbate": 0.96, "joining_the_two_in_those_shapes": -2.44}, "rVV10's_term_within_the_whole_eV": -0.35, "bader_charges_e": {"net_on_the_adsorbate's_atoms": -0.34, "at_its_closest_bonds_before_and_after": {"adsorbate O (which had bonds to 1 Ru)": [-0.61, -0.74], "surface La (which had bonds to 6 O)": [2.09, 2.11], "adsorbate Ru (which had bonds to 4 O)": [2.42, 2.44], "surface O (which had bonds to 3 La)": [-1.38, -1.28]}}, "dipole_of_the_free_adsorbate_debye": 0.0, "shift_of_the_vacuum_level_on_adsorption_eV": 0.68, "vibrations": {"about": "Harmonic and unscaled. The slab is fixed but for atoms bonded to the adsorbate (unless 6.5 or more times as heavy as their partner), so some modes are partly the slab's. The zero-point change is with all of it fixed. The adsorbed list has only modes with over 12% of their kinetic energy on the adsorbate, so it may lack the Ru–O stretching against the surface, in which mostly the slab's lighter atom moves. Modes against the surface are rough, and those under 100 cm⁻¹ aren't listed.", "free_per_cm": [987, 986, 986, 966, 363, 363, 363, 336, 336], "adsorbed_per_cm": [922, 862, 862, 836, 486, 472, 471, 366, 366, 342, 267, 267, 129, 128], "change_of_zero_point_energy_on_adsorption_eV": 0.01}, "other_relaxed_structures": [{"binding": "3 of its O are each bonded to 1 La of the surface.", "closest_bonds": ["adsorbate O (which had bonds to 1 Ru) to surface La (which had bonds to 6 O), 2.71 Å", "adsorbate O (which had bonds to 1 Ru) to surface La (which had bonds to 6 O), 2.71 Å"], "energy_from_the_same_zero_eV": -1.08}], "structure": {"about": "In Å, from the slab's nearest atom, with z along the outward normal.", "cell_ang": [[11.786, 0.0, 0.0], [-5.893, 10.207, 0.0], [0.0, 0.0, 27.0]], "adsorbate": ["Ru 0.00 0.00 2.13", "O -1.48 -0.85 1.88", "O 1.47 -0.86 1.88", "O 0.01 1.71 1.88", "O 0.00 0.00 3.83"], "nearest_atoms_of_the_slab": ["O 0.00 0.00 0.00", "La 0.00 2.34 -0.65", "La 2.03 -1.17 -0.65", "La -2.03 -1.17 -0.65", "O 1.97 -3.44 -0.10", "O -3.96 0.01 -0.10", "O 1.99 3.42 -0.11", "O -1.99 3.42 -0.10", "O -1.97 -3.43 -0.10", "O 3.96 0.01 -0.10"]}}, "orbital_levels_from_the_vacuum_eV": {"about": "A thin slab's edges differ from a thick crystal's, and may be those of either face. An empty level within 1.2 eV of the vacuum is left out.", "r²SCAN+rVV10": {"clean_slab_over_the_whole_zone": {"highest_filled": -5.74, "lowest_empty": -1.34}, "free_adsorbate": {"highest_filled": -9.23, "lowest_empty": -5.73}, "clean_slab_on_the_mesh": {"highest_filled": -5.81, "lowest_empty": -1.34}, "with_the_adsorbate_on_the_mesh": {"highest_filled": -6.48, "lowest_empty": -5.94, "shares_of_those_on_the_adsorbate": [0.0, 0.93]}}, "HSE06": {"clean_slab_over_the_whole_zone": {"highest_filled": -6.36}, "free_adsorbate": {"highest_filled": -10.05, "lowest_empty": -5.56}, "clean_slab_on_the_mesh": {"highest_filled": -6.44}, "with_the_adsorbate_on_the_mesh": {"highest_filled": -6.99, "lowest_empty": -5.85, "shares_of_those_on_the_adsorbate": [0.0, 0.95]}}}, "runs_below": "They are those on the slab with its adsorbate, and any that ran out of memory. The references' had like inputs, and are left out with their warnings. The first steps were stopped after six on purpose, which the DFT code can call a failure.", "run_times": ["relaxations with a learned potential, and not DFT (95 atoms): 30 s on one shared H100.", "search for poses with the learned potential PET-MAD-S 1.6.0 and D3 (95 atoms): 906 s on 16 vCPUs (AMD EPYC).", "r²SCAN+rVV10 first steps from several poses in the DFT code, 3 runs (95 atoms): 187 to 587 s each on 8 vCPUs (AMD EPYC, Intel Xeon).", "r²SCAN+rVV10 relaxation (95 atoms): 66 s on 8 vCPUs (AMD EPYC).", "r²SCAN+rVV10 forces at displaced structures, for vibrations, in the DFT code (95 atoms): 802 s on 8 vCPUs (AMD EPYC).", "r²SCAN+rVV10 single point, 2 runs (95 atoms): 452 to 574 s each on 8 vCPUs (Intel Xeon).", "rev-vdW-DF2 and RPBE single points (95 atoms): 36 s on 8 vCPUs (AMD EPYC).", "HSE06 single point (95 atoms): 617 s on 8 vCPUs (Intel Xeon).", "ωB97M-V single point (95 atoms): 2,039 s on 8 vCPUs (Intel Xeon)."]}